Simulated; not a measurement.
{"material": "amorphous Zn₅₁Ga₄₉ oxide", "nominal_atomic_percent": {"Ga": 21.83, "O": 55.46, "Zn": 22.72}, "how_its_cells_were_made": "The learned potential PET-MAD-S 1.6 cooled 6 melts of about 101 atoms (starting temperature 2600 to 3300 K) at 58 to 72 K/ps, with its pressure corrected to DFT's, to 45% of their starting temperature, and then to 300 K in a few ps. VASP, in r²SCAN+rVV10 without spin, then relaxed each glass's atoms and volume at 0 K. Springs kept the hot anions from pairing. So fast a quench leaves more disorder than a real glass has, and the composition may really crystallise or unmix.", "cell": "Number 2 of 6. One cell's values scatter about the glass's.", "atoms_in_the_cell": {"Ga": 22, "O": 56, "Zn": 23}, "structure": {"method": "A learned potential's quench, last relaxed in r²SCAN+rVV10 by our DFT code.", "cubic_cell_side_angstrom": 10.847, "positions_angstrom": {"Ga": [[4.25, 0.08, 5.7], [0.11, 5.26, 1.16], [3.82, 2.33, 3.72], [8.28, 5.14, 0.19], [2.16, 6.66, 6.56], [5.64, 1.53, 1.0], [7.85, 0.58, 6.93], [5.27, 6.51, 6.78], [5.58, 0.5, 8.77], [9.85, 6.57, 6.08], [10.55, 10.47, 2.23], [3.13, 5.18, 0.66], [10.48, 1.14, 8.46], [0.57, 7.17, 3.5], [6.45, 6.95, 1.32], [8.25, 10.56, 10.6], [1.78, 7.09, 9.16], [3.36, 2.62, 9.74], [7.31, 6.11, 4.31], [1.37, 2.28, 1.36], [5.01, 9.54, 0.43], [9.13, 1.37, 4.41]], "O": [[9.32, 4.3, 1.68], [10.26, 8.62, 3.45], [7.86, 1.78, 3.15], [4.05, 4.27, 10.22], [1.53, 4.1, 0.83], [10.53, 0.2, 4.08], [7.18, 7.4, 2.97], [2.3, 7.7, 3.09], [7.91, 10.31, 4.62], [4.87, 1.58, 10.15], [1.03, 10.81, 8.59], [3.74, 6.57, 5.6], [2.47, 0.6, 5.59], [0.4, 8.2, 9.42], [10.63, 2.86, 7.98], [3.1, 2.54, 7.95], [3.85, 5.34, 2.3], [9.52, 5.17, 7.13], [4.24, 10.77, 7.61], [9.64, 0.16, 7.07], [4.8, 9.39, 4.91], [10.77, 7.09, 1.47], [9.15, 5.96, 4.43], [10.1, 5.43, 10.28], [4.92, 2.63, 2.25], [6.68, 7.07, 5.73], [3.54, 9.67, 10.19], [4.98, 7.84, 0.95], [1.09, 9.89, 1.19], [5.52, 7.61, 8.26], [0.77, 6.81, 5.4], [6.89, 1.6, 8.17], [9.31, 1.07, 9.85], [8.75, 9.13, 9.46], [10.58, 1.51, 1.69], [10.41, 2.8, 4.7], [2.39, 6.72, 10.84], [5.06, 1.55, 4.89], [1.58, 5.62, 8.02], [6.77, 9.98, 7.15], [9.5, 8.27, 6.58], [2.12, 1.66, 10.67], [6.38, 10.1, 10.02], [8.13, 7.05, 0.45], [2.57, 8.02, 7.74], [8.76, 10.02, 1.53], [3.24, 3.7, 4.84], [5.15, 4.82, 7.44], [6.5, 5.15, 0.95], [0.77, 5.3, 3.12], [7.4, 1.6, 0.47], [5.56, 10.69, 1.79], [8.11, 2.1, 5.83], [7.58, 4.29, 9.55], [6.5, 4.5, 4.11], [2.23, 1.86, 2.94]], "Zn": [[1.82, 8.13, 1.21], [5.55, 4.44, 2.44], [2.34, 0.82, 7.51], [9.98, 4.37, 3.67], [5.73, 4.6, 9.28], [7.12, 8.64, 8.57], [6.66, 2.66, 4.58], [1.81, 10.55, 10.37], [9.79, 7.57, 10.4], [8.86, 2.36, 1.54], [1.14, 1.5, 4.52], [2.62, 5.13, 3.74], [3.67, 8.11, 4.23], [10.29, 9.25, 8.09], [8.93, 7.95, 2.18], [6.68, 9.01, 5.45], [10.74, 4.7, 8.6], [9.55, 3.38, 6.45], [7.94, 2.45, 9.55], [4.08, 8.91, 8.46], [7.22, 10.66, 2.84], [3.83, 3.7, 6.64], [9.69, 9.48, 5.11]]}}, "density": {"method": "The volume that VASP's r²SCAN+rVV10 gave after the learned potential's quench.", "known_error": "It was 4% from the measured density (root mean square) in 45 oxide glasses and dense films.", "g_per_cm3": 5.12}, "thermal_conductivity": {"method": "Calculated by the harmonic theory of Allen and Feldman, in r²SCAN+rVV10 without spin, by our plane-wave PAW DFT code. That relaxed the cell's atoms again at its volume, to 0.003 eV/Å, and found its force constants by perturbation theory, at 500 eV and Γ. They were interpolated to 4×4×4 wavevectors, with the long-ranged forces of the Born charges. A mode's diffusivity sums its couplings to the others by the heat flux, and we gave that sum's delta function a Gaussian's standard deviation of 0.98 meV, which is four spacings of the lower half of the modes. The modes have Bose–Einstein statistics, and the structure is frozen at every temperature. Anharmonicity, the long free paths of sound waves, any electrons' heat and a film's interfaces are left out.", "known_error": "It usually reads low, and it failed its check on films. For about 55 bulk oxide glasses at room temperature, it gave a median 0.8 of the measured value, and 0.65 to 1.1 for eight in ten. About a quarter of those were measured as diffusivities, which we multiplied by our own heat capacities. For 19 oxide and nitride films the median was 0.8 too, but that range was 0.5 to 1.6, and it predicted the changes between one laboratory's films no better than assuming none. In–Zn and In–Ga–Zn oxides read 0.45 to 0.75, and no oxide of Hf or Zr could be checked. Other temperatures are nearly unchecked, and the cold values can be much lower still, as Si₃N₄'s was at 100 K.", "at_300_k_w_per_m_k": 0.759, "along_x_y_and_z_at_300_k_w_per_m_k": [0.736, 0.758, 0.782], "by_temperature_w_per_m_k": {"100 K": 0.468, "150 K": 0.589, "200 K": 0.667, "250 K": 0.721, "300 K": 0.759, "400 K": 0.805, "500 K": 0.831, "600 K": 0.846}}, "dielectric_response": {"method": "Perturbation theory in r²SCAN+rVV10 by our DFT code, on a shifted 2×2×2 mesh, with the ions' part from the harmonic modes at Γ. One soft mode can dominate that part in a cell.", "known_error": "These weren't themselves checked against measurements. In 356 oxide cells both constants were a median 2% above those of a method in VASP, whose static constant erred by about 25% against measured oxides. That one was 1.6 to 1.8 times too high for five of nine films with much La or Zr, and only 0.4 to 0.6 of the four highest measured constants, those of Nb₂O₅, SrTa₂O₆, LaLuO₃ and a bismuth borate.", "electronic_dielectric_constant": 3.65, "static_dielectric_constant": 12.2, "mean_born_charges_e": {"Ga": 2.8, "O": -1.95, "Zn": 2.08}}, "run_times": ["r²SCAN+rVV10 relaxation, perturbation theory with a field and Allen–Feldman sums in our DFT code (101 atoms): 775 s on 16 vCPUs (Intel Xeon)."]}